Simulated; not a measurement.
{"formula": "TiNi2Ru", "space_group": "P4/mmm", "property": "magnetic ground state among collinear orders", "method": {"name": "r²SCAN", "program": "dft", "known_error": "On metals of V to Ni other than oxides and halides in our tests, it told rightly whether a magnet has a net moment or is an antiferromagnet in 82 of 96, made strong magnets' net moments 14% too large on average, and gave moments to 13 of 22 that have no magnetic order. Its competing phases and elements may have used any of our builds. Put on one zero, their energies agreed within 0.13 meV per atom in nine of ten, but about one magnetic run in fifty ended in another state."}, "notes": ["The moments are spins alone, and a site's is that within a sphere whose radius is about 0.4 of its atom's shortest bond.", "Moments that are too large can reverse the polarisation's sign, as they do in iron.", "In our tests r²SCAN made most magnetic metals' net moments too large, a few by over half. A weak moment can be several times too large, and even a large one may not be real."], "caution": "Some of these results are doubtful; see the notes after them.", "structure": {"cell": {"a": 3.614, "c": 3.788}, "sites": [["Ti", "1a", 0, 0, 0], ["Ni", "2e", 0, 0.5, 0.5], ["Ru", "1c", 0.5, 0.5, 0]], "relaxed_in": "r²SCAN", "starting_structure": "a calculated one from the Alexandria database"}, "values": {"magnetic_order": "ferromagnetic", "kind_of_order_is_decided_in_this_method": true, "net_moment_μB_per_formula_unit": 1.25, "magnetisation_T": 0.29, "site_moments_μB": {"Ti": -0.19, "Ni": 0.5, "Ru": 0.58}, "spin_polarisation_at_fermi_level_percent": -30, "list_of_orders": [{"order": "parallel spins", "energy_meV_per_magnetic_atom": 0}, {"order": "no moments", "energy_meV_per_magnetic_atom": 19.4}, {"order": "spins opposed in 1/4 of the Ni–Ni pairs at 2.56 Å (0.2 μB on Ni and 0.1 μB on Ru)", "energy_meV_per_magnetic_atom": 19.7}]}, "ground_state": {"method": "r²SCAN", "program": "dft", "energy_above_hull_meV_per_atom": 70}, "notes_on_the_results": {"notes": ["By their coarse meshes of k-points, the list's energies can be several meV off.", "The polarisation is averaged over about 0.1 eV, and is negative since it favours the minority spin.", "This is the lowest state found from 11 collinear starts. The list's distances and energies, per Ni or Ru atom, are from rougher runs with fewer k-points, on the structure relaxed from parallel spins. With the two compared states relaxed and with the full k-points, the best other state lies 20 meV per Ni or Ru atom higher.", "The ground state leaves out spin–orbit coupling, which is strong on Ru, and can change or remove the moments, and with them the order and any gap."]}}